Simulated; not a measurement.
{"formula": "Tl2BeGeS4", "space_group": "I-4", "property": "electric field gradients and quadrupole couplings", "method": {"name": "r²SCAN", "program": "dft", "known_error": "In our tests on 74 crystals, 83 quadrupole couplings of various elements lay typically 10% from the measured ones, and within 25% four times in five, though small ones can be far off."}, "notes": ["The gradients are for atoms at rest. Vzz is the tensor's principal value of largest size. A coupling is the size of eQVzz/h, for the isotope's tabulated quadrupole moment Q (Stone, IAEA, INDC(NDS)-0833, 2021). A site's number counts its element's sites in the structure's order.", "Spin–orbit coupling is left out, which can move the gradients at and beside Tl. In our tests it moved some heavy elements' by next to nothing, and Bi's in Bi₂Se₃ by over half.", "We haven't compared a gradient at Tl1 and Tl2 with measurement, so the known error doesn't cover it.", "The remaining notes are on the crystal's structure and ground state.", "The gap in r²SCAN is typically 20 to 30% too narrow, by our tests.", "With spin–orbit coupling a gap in r²SCAN is usually too narrow, so it needn't be nearer the real one than the gap without."], "values": {"sites": {"Tl1": {"Vzz_1e21_V_per_m2": 12.6, "asymmetry": 0.0}, "Tl2": {"Vzz_1e21_V_per_m2": 6.2, "asymmetry": 0.0}, "Be": {"Vzz_1e21_V_per_m2": 0.24, "asymmetry": 0.0, "isotope": "9Be", "quadrupole_coupling_size_MHz": 0.312, "highest_NQR_line_MHz": 0.156}, "Ge": {"Vzz_1e21_V_per_m2": 3.09, "asymmetry": 0.0, "isotope": "73Ge", "quadrupole_coupling_size_MHz": 14.7, "highest_NQR_line_MHz": 2.44}, "S": {"Vzz_1e21_V_per_m2": 13.9, "asymmetry": 0.16, "Vzz_axis": "towards a neighbouring Ge", "isotope": "33S", "quadrupole_coupling_size_MHz": 23.4, "highest_NQR_line_MHz": 11.7}}}, "structure": {"cell": {"a": 6.789, "c": 8.125}, "sites": [["Tl", "2a", 0, 0, 0], ["Tl", "2c", 0, 0.5, 0.25], ["Be", "2b", 0, 0, 0.5], ["Ge", "2d", 0, 0.5, 0.75], ["S", "8g", 0.1359, 0.2481, 0.6133]], "relaxed_in": "r²SCAN", "starting_structure": "a calculated one from the Alexandria database"}, "ground_state": {"method": "r²SCAN", "program": "dft", "energy_above_hull_meV_per_atom": 72, "magnetic_order": "none"}, "notes_on_the_results": {"notes": ["By Löwdin's projections, S's p orbital along the axis of Vzz holds 1.27 electrons, and the two across it 1.64 each on average. These counts move charge from anions to cations, so they compare only between sites with like neighbours, and to about 0.03 electron. In our tests such counts followed large changes of a gradient, but not always those of about 10%."]}, "run_times": {"this_property": ["r²SCAN single point with electric field gradients (8 atoms, 192 k-points): 8 s on 4 vCPUs (Intel Xeon).", "r²SCAN single point (8 atoms, 192 k-points): 10 s on 4 vCPUs (Intel Xeon).", "Together these used 72 vCPU-seconds."]}}